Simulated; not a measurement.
{"formula": "SrZnSi", "space_group": "P-6m2", "property": "orbital make-up of the electronic states", "method": {"name": "r²SCAN, with Löwdin's projections of the states", "program": "our DFT code", "known_error": "In our tests on 61 crystals, our DFT code and VASP agreed within 0.05 eV on a centre and 1 point on a share nine times in ten, but another choice of orbitals often changes a share by 10 to 60% of itself, and typically moves a centre by 0.1 eV, or by 0.3 for an early metal's d and 0.7 for a metal's p."}, "notes": ["Our DFT code projects the states on free atoms' orbitals, made orthogonal by Löwdin's method, and our own script averages over energy, so counts and shares are approximate.", "A shell's centre is the mean energy of the middle 80% of its filled states, over all its element's atoms, and its marks are the means around their 10% and 90% points. Its count includes its share of the bonds, so a formally empty shell has one too.", "In our tests against measurement (in arXiv:1505.05245 and arXiv:2007.11150), r²SCAN put the d states of Zn and Cd 1.6 to 3.2 eV too high.", "Energies are from the Fermi level, and states are counted down to −17 eV. A shell may have gaps between its marks, so its centre is a mean and needn't be a level. Weight in a distant band can pull a mark far out, and the centre too.", "Densities of states are of both spins, and are converged to about 5%, except beside narrow peaks and in dips. Those at the Fermi level are averaged over about 0.1 eV, so beside a steep edge they take in its tail.", "The rest of the states lies in shells that aren't named, such as most elements' outer s, or in no orbital, as between the atoms. Most metals' empty p shells aren't projected on, so their neighbours' counts and shares take in part of that weight.", "The empty d shell of Sr is projected on for the shares, and not for the counts.", "The d shell of Sr is wide enough to take in part of the neighbours' states, so its weight at the Fermi level can be too high."], "caution": "The crystal's structure or ground state is in some doubt; see the notes after the results.", "values": {"filled_shells": {"Zn 3d": {"electrons_per_atom": 10.0, "centre_eV": -7.4, "lower_mark_eV": -7.7, "upper_mark_eV": -7.1}, "Si 3p": {"electrons_per_atom": 4.2, "centre_eV": -1.95, "lower_mark_eV": -4.9, "upper_mark_eV": -0.6}}, "states_at_the_fermi_level_per_eV_per_atom": 0.35, "mean_states_per_eV_per_atom_in_ranges_from_the_fermi_level": {"−1.5 to 0 eV": 0.56, "−0.3 to 0 eV": 0.27, "0 to 0.3 eV": 0.34, "0 to 1.5 eV": 0.34}, "shares_at_the_fermi_level_percent": {"Sr 4d": 47, "Si 3p": 28, "Zn 3d": 1, "the rest": 24}, "states_at_the_fermi_level_per_eV_per_atom_of_its_element": {"Sr 4d": 0.49, "Zn 3d": 0.013, "Si 3p": 0.3}}, "structure": {"cell": {"a": 4.226, "c": 4.644}, "sites": [["Sr", "1a", 0, 0, 0], ["Zn", "1d", "1/3", "2/3", 0.5], ["Si", "1f", "2/3", "1/3", 0.5]], "relaxed_in": "r²SCAN", "starting_structure": "a calculated one from the Materials Project"}, "ground_state": {"method": "r²SCAN", "program": "our DFT code", "energy_above_hull_meV_per_atom": 24, "magnetic_order": "none"}, "notes_on_the_results": {"notes": ["Within 1.5 eV of the Fermi level the density of states, per eV and atom and averaged over about 0.1 eV, is highest (0.84) at −1.20 eV. It stays above half of that from −2.38 to −0.58 eV, which reaches beyond those 1.5 eV. Within 1.5 eV of the Fermi level it is lowest (0.24) at −0.30 eV.", "The remaining notes are on the crystal's structure and ground state.", "The crystal lies 24 meV per atom above another structure of this formula, one from the Materials Project in space group P6_3/mmc."]}, "run_times": {"this_property": ["Our DFT code, r²SCAN single point with density of states, 2 runs (3 atoms, 800 k-points, 4,536-point k-mesh for the density of states): 30 to 34 s each on 4 vCPUs (Intel Xeon).", "Of these, the runs added for the analysis of the shells (methods run: r²SCAN) used 2.3 vCPU-minutes.", "Of these, the runs added for the analysis of the Fermi level (methods run: r²SCAN) used 2.0 vCPU-minutes.", "A calculation may also rest on runs that weren't added for it."]}}